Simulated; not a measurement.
{"formula": "BaNp6F25", "space_group": "R-3m", "property": "magnetic ground state among collinear orders", "method": {"name": "r²SCAN+U (U = 1 eV on Np)", "program": "dft", "known_error": "Our tests don't give its error for the magnetic order of a compound of Np or Pu, and it can choose the wrong order, or give one to a crystal that really has none."}, "notes": ["The moments are spins alone, and a site's is that within a sphere whose radius is about 0.4 of its atom's shortest bond.", "The values with spin–orbit coupling rest on a further run, with no atom moved and the spins started along c. All the others leave it out. A small change in an actinide's spin doesn't show that the coupling matters little.", "The polarisation is averaged over about 0.1 eV.", "The moments on neptunium are the spins alone, without the orbital moment, which opposes the spin and is usually as large or larger. The real moments on neptunium, and their order, may be quite different, or they may vanish."], "caution": "Some of these results are doubtful; see the notes after them.", "structure": {"cell": {"a": 8.101, "c": 24.63}, "sites": [["Ba", "3a", 0, 0, 0], ["Np", "18h", 0.166, 0.834, 0.2417], ["F", "6c", 0, 0, 0.2109], ["F", "6c", 0, 0, 0.449], ["F", "9e", 0.5, 0, 0], ["F", "18g", 0.324, 0, 0.5], ["F", "18h", 0.1481, 0.8519, 0.73], ["F", "18h", 0.1513, 0.8487, 0.6031]], "relaxed_in": "r²SCAN+U (U = 1 eV on Np)", "starting_structure": "a guess, made by putting other elements into another crystal's structure, and relaxing or resizing it with learned potentials"}, "values": {"magnetic_order": "ferromagnetic", "kind_of_order_is_decided_in_this_method": false, "net_moment_μB_per_formula_unit": 19.0, "magnetisation_T": 0.47, "site_moments_μB": {"Np": 2.78}, "spin_polarisation_at_fermi_level_percent": 100, "whole_band_gap_of_the_insulating_spin_eV": 5.61, "with_spin_orbit": {"sizes_of_spin_moments_μB": {"Np": 2.64}, "net_spin_moment_μB_per_formula_unit": 18.17}, "without_it_on_the_same_k_points": {"sizes_of_spin_moments_μB": {"Np": 2.78}, "net_spin_moment_μB_per_formula_unit": 19.0}, "list_of_orders": [{"order": "parallel spins", "energy_meV_per_magnetic_atom": 0}, {"order": "spins opposed in 2/3 of the Np–Np pairs at 4.03 Å, none at 4.07 Å, none at 4.38 Å and 1/3 at 4.51 Å", "energy_meV_per_magnetic_atom": 4.0}, {"order": "spins opposed in 2/3 of the Np–Np pairs at 4.03 Å, 2/3 at 4.07 Å, 1/3 at 4.38 Å and none at 4.51 Å", "energy_meV_per_magnetic_atom": 5.8}, {"order": "spins opposed in none of the Np–Np pairs at 4.03 Å, none at 4.07 Å, none at 4.38 Å and all at 4.51 Å", "energy_meV_per_magnetic_atom": 6.0}, {"order": "spins opposed in none of the Np–Np pairs at 4.03 Å, none at 4.07 Å, all at 4.38 Å and all at 4.51 Å", "energy_meV_per_magnetic_atom": 17.0}]}, "ground_state": {"method": "r²SCAN+U", "program": "dft", "energy_above_hull_meV_per_atom": 0}, "notes_on_the_results": {"notes": ["By their coarse meshes of k-points, the list's energies can be several meV off.", "The magnetic order is undecided, since the lowest states are too close to rank with confidence. One of them has opposed spins and no net moment, and the values are for another. The pairs that F bridges at over 140° are Np–F–Np at 4.38 Å (150°) and 4.51 Å (180°).", "This is the lowest state found from 15 collinear starts. The list's distances and energies, per Np, are from rougher runs with fewer k-points, on the structure relaxed from parallel spins. With the two compared states relaxed and with the full k-points, the best other state lies 0.3 meV per Np higher. The list leaves out further states, from +7.0 up.", "The electrons with a U may settle in several states, and this is the lowest that a search found in this cell.", "The ground state's Fermi level lies about 0.1 eV above a gap of about 1.6 eV, with 1 electron between them for every 32 atoms. A functional without exact exchange, or a high symmetry, can spread out a carrier that the real crystal traps. It is a half-metal, with its gap in the minority spin.", "The crystal comes out as a metal with its U, which suits insulators: a U favours moments, and an order of charges or orbitals that would open a gap can be missed."]}}